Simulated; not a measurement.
{"formula": "Ca2Mg3In", "space_group": "R-3m", "property": "relaxed structure and formation energy", "method": {"name": "r²SCAN", "program": "our DFT code", "known_error": "On alloys and other crystals with few anions or none in our tests, it missed measured formation enthalpies by 0.05 eV per atom and volumes by 1.5% on average. Its competing phases and elements may have used one too. Put on one zero, their energies agreed within 0.13 meV per atom in nine of ten, but about one magnetic run in fifty ended in another state."}, "notes": ["A learned potential took the relaxation's first steps, and DFT finished it. No distortion of lower symmetry was looked for, except any that an order of spins or orbitals brings, so the crystal may be unstable against one.", "The hull is built from a list of measured and predicted phases of these elements, in the same method. Most of those were relaxed by a learned potential and then loosely by DFT, which in a few left the potential's cell as it was.", "The states at the Fermi level are averaged over about 0.1 eV.", "The formation energy is relative to fcc Ca, hcp Mg and tetragonal In."], "values": {"formation_energy_eV_per_atom": -0.268, "energy_above_hull_meV_per_atom": 18, "cohesive_energy_eV_per_atom": 2.22, "band_gap_eV": 0.0, "states_at_fermi_level_per_eV_per_atom": 0.59, "unenhanced_sommerfeld_coefficient_mJ_per_K2_per_mol_of_atoms": 1.39, "density_g_per_cm3": 2.73, "volume_Å3_per_atom": 27.2, "magnetic_order": "none", "dimensions_of_bonding": 3, "is_polar": false, "nearest_neighbours_Å": {"Mg–Mg": 3.05, "Mg–In": 3.09, "Ca–In": 3.57}, "neighbours": {"Ca": "3 In at 3.57 Å, 9 Mg (6 at 3.60 and 3 at 3.61 Å) and 4 Ca (3 at 3.73 and 1 at 3.85 Å)", "Mg": "4 Mg at 3.05 Å, 2 In at 3.09 Å and 6 Ca (4 at 3.60 and 2 at 3.61 Å) [icosahedron]", "In": "6 Mg at 3.09 Å and 6 Ca at 3.57 Å [icosahedron]"}, "lowest_mixture_of_other_formulas": [{"formula": "CaMg2", "space_group": "P6_3/mmc", "share_of_atoms": 0.5, "formation_energy_eV_per_atom": -0.131, "structure_is_from": "the Materials Project"}, {"formula": "CaMgIn", "space_group": "P-62m", "share_of_atoms": 0.5, "formation_energy_eV_per_atom": -0.419, "structure_is_from": "OQMD"}], "energy_above_that_mixture_meV_per_atom": 7}, "structure": {"cell": {"a": 6.095, "c": 15.219}, "sites": [["Ca", "6c", 0, 0, 0.3736], ["Mg", "9d", 0.5, 0, 0.5], ["In", "3a", 0, 0, 0]], "relaxed_in": "r²SCAN", "before_relaxation": {"source": "a calculated one from the Alexandria database", "space_group": "R-3m", "cell": {"a": 6.1, "c": 15.339}, "sites": [["Ca", "6c", 0, 0, 0.3734], ["Mg", "9d", 0.5, 0, 0.5], ["In", "3a", 0, 0, 0]]}}, "repeats": [{"of": "relaxation and ground state", "report": ["VASP relaxed Ca₂Mg₃In again in r²SCAN, from our DFT code's structure but with its own starting spins, with VASP's own PAW files and energies of the elements. Our DFT code's values are in brackets.", "It has space group R-3m, with a = 6.091 Å (6.095 Å), c = 15.187 Å (15.219 Å), and no atom shifted by more than 0.002 Å within the cell.", "Formation energy: −0.269 eV per atom (−0.268).", "Volume: 27.11 Å³ per atom (27.20).", "Gap: 0.00 eV (0.00)."], "run_times": {"this_calculation": ["The learned potential PET-OMat, finite-difference Hessian to precondition DFT's relaxation, 2 runs (6 atoms): 9 to 11 s each on 4 vCPUs (AMD EPYC)."]}}], "notes_on_the_results": {"notes": ["The crystal lies 18 meV per atom above another structure of this formula, one from our own calculations in space group P6_3/mmc. That structure has a formation energy of −0.287 eV per atom and 27.0 Å³ per atom, and is listed with 12 atoms in its primitive cell. On its own mesh of k-points, that structure's gap is zero in r²SCAN.", "The relaxed crystal is itself among the listed phases, one from Alexandria.", "No lower state came from starting with parallel or opposed spins."]}, "run_times": {"relaxation_and_ground_state": ["The learned potential PET-MAD, first guess at the structure, which DFT may not use (6 atoms): 12 s on 4 vCPUs (AMD EPYC).", "Our DFT code, r²SCAN single point, 8 runs: from 7 s (6 atoms, 6×6×6 k-mesh, light settings) to 19 s (12 atoms, 108 k-points, spin-polarised, light settings) on 4 vCPUs (AMD EPYC), summing to 1.7 min.", "Our DFT code, r²SCAN single point, 2 runs (12 atoms, 108 k-points, spin-polarised, light settings): 9 to 12 s each on 16 vCPUs (AMD EPYC).", "Our DFT code, r²SCAN relaxation (6 atoms, 6×6×6 k-mesh, 5 steps): 17 s on 4 vCPUs (AMD EPYC).", "Our DFT code, r²SCAN relaxation (6 atoms, 8×8×8 k-mesh, 4 steps): 8 s on 16 vCPUs (AMD EPYC).", "Our DFT code, r²SCAN single point with band energies (6 atoms, 7×7×7 k-mesh, bands at 162 k-points): 22 s on 4 vCPUs (AMD EPYC).", "Together these used 18 vCPU-minutes."]}}